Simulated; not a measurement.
{"formula": "Pd6As", "space_group": "P4/mmm", "property": "plasma frequency and Fermi velocity", "method": {"name": "r²SCAN", "program": "The DFT code and BoltzTraP2 26.3.1", "known_error": "In our tests on 28 metals, its plasma frequencies missed the measured ones by 13% in the median and were mostly too high, most of all in the magnets Fe and FeSn, at 1.7 and 2.6 times the measured."}, "notes": ["BoltzTraP2 interpolated the bands from 192 irreducible k-points. The sums over the Fermi surface are at 300 K, without spin–orbit coupling. The plasma frequency is Drude's, unscreened. All electrons are taken to have one mean free path λ, which isn't calculated. Correlations that make electrons heavier are left out."], "caution": "The crystal's structure or ground state is in some doubt; see the notes after the results.", "structure": {"cell": {"a": 3.958, "c": 6.98}, "sites": [["Pd", "1a", 0, 0, 0], ["Pd", "1c", 0.5, 0.5, 0], ["Pd", "4i", 0, 0.5, 0.2871], ["As", "1b", 0, 0, 0.5]], "relaxed_in": "r²SCAN", "starting_structure": "a calculated one from the Alexandria database"}, "values": {"plasma_frequency_eV": 4.54, "rms_fermi_velocity_1e5_m_per_s": 4.62, "resistivity_times_mean_free_path_1e-16_ohm_m2": 11.8, "lowest_plasma_frequency_eV": 4.17, "highest_plasma_frequency_eV": 4.71, "resistivity_times_mean_free_path_along_best_axis_1e-16_ohm_m2": 11.3, "resistivity_times_mean_free_path_along_worst_axis_1e-16_ohm_m2": 12.9}, "ground_state": {"method": "r²SCAN", "program": "dft", "energy_above_hull_meV_per_atom": 9, "magnetic_order": "none"}, "notes_on_the_results": {"notes": ["The plasma frequency is 4.71 eV in the ab plane and 4.17 along c, with a root mean square of 4.54. On their own k-mesh, these sums have 0.58 states per eV and atom at the Fermi level.", "The resistivity times λ is 11.3 × 10⁻¹⁶ Ω m² in the ab plane and 12.9 along c, with a harmonic mean of 11.8.", "The remaining notes are on the crystal's structure and ground state.", "Learned potentials relaxed some other structures of this formula and put them higher, and DFT didn't calculate them, so one may still be lower."]}, "run_times": {"this_property": ["r²SCAN single point with band energies, 2 runs (7 atoms, 392 k-points): 12 s (bands at 75 k-points) and 16 s (bands at 192 k-points) on 4 vCPUs (AMD EPYC).", "r²SCAN single point with band energies (7 atoms, 392 k-points, bands at 320 k-points): 13 s on 16 vCPUs (AMD EPYC).", "BoltzTraP2, band interpolation and Boltzmann transport, 2 runs (7 atoms, 7 bands): 6 s (75 irreducible k-points) and 8 s (192 irreducible k-points) on 4 vCPUs (AMD EPYC).", "Together these used 6.3 vCPU-minutes."]}}